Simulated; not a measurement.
{"formula": "Zr4InN", "space_group": "P2/m", "property": "plasma frequency and Fermi velocity", "method": {"name": "r²SCAN", "program": "The DFT code and BoltzTraP2 26.3.1", "known_error": "In our tests on 28 metals, its plasma frequencies missed the measured ones by 13% in the median and were mostly too high, most of all in the magnets Fe and FeSn, at 1.7 and 2.6 times the measured."}, "notes": ["BoltzTraP2 interpolated the bands from 5099 irreducible k-points. The sums over the Fermi surface are at 300 K, without spin–orbit coupling. The plasma frequency is Drude's, unscreened. All electrons are taken to have one mean free path λ, which isn't calculated. Correlations that make electrons heavier are left out."], "values": {"plasma_frequency_eV": 2.24, "rms_fermi_velocity_1e5_m_per_s": 2.62, "resistivity_times_mean_free_path_1e-16_ohm_m2": 27.5, "lowest_plasma_frequency_eV": 1.81, "highest_plasma_frequency_eV": 2.72, "resistivity_times_mean_free_path_along_best_axis_1e-16_ohm_m2": 20.0, "resistivity_times_mean_free_path_along_worst_axis_1e-16_ohm_m2": 38.9}, "structure": {"cell": {"a": 5.48, "b": 3.281, "c": 13.219, "beta": 98.47}, "sites": [["Zr", "1a", 0, 0, 0], ["Zr", "1e", 0.5, 0.5, 0], ["Zr", "2m", 0.1419, 0, 0.4011], ["Zr", "2m", 0.4487, 0, 0.2124], ["Zr", "2n", 0.0712, 0.5, 0.8059], ["In", "2n", 0.3461, 0.5, 0.6002], ["N", "2m", 0.29, 0, 0.8992]], "relaxed_in": "r²SCAN", "starting_structure": "a calculated one from the Alexandria database"}, "ground_state": {"method": "r²SCAN", "program": "dft", "energy_above_hull_meV_per_atom": 89, "magnetic_order": "none"}, "notes_on_the_results": {"notes": ["The plasma frequency is 2.72 eV along b, 2.09 at 17° from [10−1] and 1.81 at 28° from [101], with a root mean square of 2.24. On their own k-mesh, these sums have 0.55 states per eV and atom at the Fermi level.", "The resistivity times λ is 20.0 × 10⁻¹⁶ Ω m² along b, 29.8 at 24° from [10−1] and 38.9 at 21° from [101], with a harmonic mean of 27.5."]}, "run_times": {"this_property": ["r²SCAN single point with band energies, 11 runs (12 atoms, 192 k-points): from 18 s (bands at 96 k-points) to 70 s (bands at 1,782 k-points) on 16 vCPUs (AMD EPYC), summing to 6.9 min.", "BoltzTraP2, band interpolation and Boltzmann transport, 4 runs (12 atoms, 7 bands): from 3 s (96 irreducible k-points) to 18 s (1,782 irreducible k-points) on 4 vCPUs, summing to 29 s.", "BoltzTraP2, band interpolation and Boltzmann transport (12 atoms, 7 bands, 5,099 irreducible k-points): 2.6 min on 32 vCPUs (Intel Xeon).", "Together these used 3.3 vCPU-hours."]}}